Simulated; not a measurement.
{"formula": "CuAgAl2", "space_group": "Cmcm", "property": "orbital make-up of the electronic states", "method": {"name": "r²SCAN, with Löwdin's projections of the states", "program": "our DFT code", "known_error": "In our tests on 61 crystals, our DFT code and VASP agreed within 0.05 eV on a centre and 1 point on a share nine times in ten, but another choice of orbitals often changes a share by 10 to 60% of itself, and typically moves a centre by 0.1 eV, or by 0.3 for an early metal's d and 0.7 for a metal's p."}, "notes": ["Our DFT code projects the states on free atoms' orbitals, made orthogonal by Löwdin's method, and our own script averages over energy, so counts and shares are approximate.", "A shell's centre is the mean energy of the middle 80% of its filled states, over all its element's atoms, and its marks are the means around their 10% and 90% points. Its count includes its share of the bonds, so a formally empty shell has one too.", "Energies are from the Fermi level, and states are counted down to −12 eV, or −17 for Al 3p. A shell may have gaps between its marks, so its centre is a mean and needn't be a level. Weight in a distant band can pull a mark far out, and the centre too.", "Densities of states are of both spins, and are converged to about 5%, except beside narrow peaks and in dips. Those at the Fermi level are averaged over about 0.1 eV, so beside a steep edge they take in its tail."], "caution": "Some of these results are doubtful; see the notes after them.", "structure": {"cell": {"a": 2.832, "b": 19.863, "c": 4.23}, "sites": [["Cu", "4c", 0, 0.0442, 0.25], ["Ag", "4c", 0, 0.7936, 0.25], ["Al", "4c", 0, 0.4366, 0.25], ["Al", "4c", 0, 0.6529, 0.25]], "relaxed_in": "r²SCAN", "starting_structure": "a calculated one from the Alexandria database"}, "values": {"filled_shells": {"Cu 3d": {"electrons_per_atom": 9.7, "centre_eV": -4.6, "lower_mark_eV": -5.7, "upper_mark_eV": -3.5}, "Ag 4d": {"electrons_per_atom": 9.8, "centre_eV": -6.0, "lower_mark_eV": -7.2, "upper_mark_eV": -4.7}, "Al 3p": {"electrons_per_atom": 2.5, "centre_eV": -4.58, "lower_mark_eV": -8.7, "upper_mark_eV": -1.2}}, "states_at_the_fermi_level_per_eV_per_atom": 0.27, "mean_states_per_eV_per_atom_in_ranges_from_the_fermi_level": {"−1.5 to 0 eV": 0.21, "−0.3 to 0 eV": 0.19, "0 to 0.3 eV": 0.33, "0 to 1.5 eV": 0.37}, "shares_at_the_fermi_level_percent": {"Al 3p": 32, "Cu 3d": 8, "Ag 4d": 6, "the rest": 54}, "states_at_the_fermi_level_per_eV_per_atom_of_its_element": {"Cu 3d": 0.085, "Ag 4d": 0.063, "Al 3p": 0.18}}, "ground_state": {"method": "r²SCAN", "program": "our DFT code", "energy_above_hull_meV_per_atom": 91, "magnetic_order": "none"}, "notes_on_the_results": {"notes": ["Within 1.5 eV of the Fermi level the density of states, per eV and atom and averaged over about 0.1 eV, is highest (0.40) at +1.15 eV. Within 1.5 eV of the Fermi level it is lowest (0.13) at −0.40 eV.", "The rest of the states lies in shells that aren't named, such as most elements' outer s, or in no orbital, as between the atoms. At the Fermi level it is so large that the named shells are a poor description. Most metals' empty p shells aren't projected on, so their neighbours' counts and shares take in part of that weight."]}, "run_times": {"this_property": ["Our DFT code, r²SCAN single point with density of states (8 atoms, 1,521 k-points, 8,464-point k-mesh for the density of states): 69 s on 16 vCPUs (Intel Xeon)."]}}